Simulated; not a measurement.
{"material": "amorphous Si₅₂Al₃₄La₁₄ oxynitride with 10% N", "nominal_atomic_percent": {"Al": 12.7, "La": 5.23, "N": 6.26, "O": 56.37, "Si": 19.43}, "how_its_cells_were_made": "The learned potential PET-MAD-S 1.6 cooled 6 melts of about 99 atoms (starting temperature 3800 to 4300 K) at 84 to 94 K/ps, with its pressure corrected to DFT's, to 45% of their starting temperature, and then to 300 K in a few ps. VASP, in r²SCAN+rVV10 without spin, then relaxed each glass's atoms and volume at 0 K. Springs kept the hot anions from pairing. So fast a quench leaves more disorder than a real glass has, and the composition may really crystallise or unmix.", "cell": "Number 5 of 6. One cell's values scatter about the glass's.", "atoms_in_the_cell": {"Al": 13, "La": 5, "N": 6, "O": 56, "Si": 19}, "structure": {"method": "A learned potential's quench, last relaxed in r²SCAN+rVV10 by our DFT code.", "cubic_cell_side_angstrom": 10.998, "positions_angstrom": {"Al": [[3.1, 9.87, 6.56], [8.02, 3.3, 7.08], [10.03, 5.98, 10.52], [1.33, 8.03, 6.68], [6.21, 9.14, 9.35], [1.59, 5.61, 8.52], [2.63, 9.65, 3.75], [7.66, 1.88, 10.61], [7.53, 7.7, 1.29], [2.64, 1.81, 0.03], [3.75, 7.48, 4.7], [5.05, 2.86, 6.23], [3.19, 8.17, 9.36]], "La": [[10.68, 2.93, 9.35], [3.71, 5.24, 0.41], [5.9, 1.88, 2.49], [10.63, 4.73, 5.84], [2.01, 2.78, 3.12]], "N": [[9.69, 3.6, 7.58], [2.28, 8.58, 5.18], [4.42, 8.88, 3.62], [8.11, 2.37, 2.82], [7.81, 9.66, 8.66], [6.28, 3.44, 7.51]], "O": [[9.26, 2.01, 0.28], [6.73, 0.66, 0.46], [9.11, 6.48, 5.77], [3.74, 2.21, 7.15], [4.31, 3.99, 5.13], [1.82, 3.95, 7.93], [7.21, 8.42, 10.68], [4.74, 10.37, 6.27], [9.77, 0.28, 2.14], [10.66, 2.96, 2.16], [10.76, 10.72, 5.11], [7.99, 1.49, 8.95], [4.64, 7.62, 6.13], [0.3, 5.26, 9.62], [8.21, 3.42, 5.36], [8.73, 4.8, 10.21], [5.13, 10.45, 9.67], [9.56, 7.58, 10.01], [1.18, 6.34, 6.99], [9.35, 10.13, 10.78], [0.85, 4.79, 3.41], [1.95, 0.17, 6.54], [9.6, 0.17, 7.36], [4.3, 3.78, 2.52], [6.54, 10.4, 4.27], [1.84, 0.51, 0.86], [6.28, 8.47, 2.23], [5.01, 8.0, 8.76], [7.27, 5.98, 1.08], [0.34, 9.35, 1.23], [6.97, 7.76, 4.61], [2.18, 1.86, 9.35], [6.85, 3.32, 0.31], [2.28, 3.37, 0.75], [4.09, 3.74, 9.25], [10.46, 5.59, 1.19], [0.83, 2.25, 5.07], [8.66, 9.15, 5.88], [2.1, 0.31, 3.92], [7.02, 7.31, 7.18], [6.49, 4.37, 3.62], [2.67, 9.2, 2.03], [2.76, 6.47, 9.55], [4.85, 5.65, 7.68], [9.22, 4.79, 3.41], [4.27, 7.5, 0.84], [8.9, 8.63, 1.88], [7.08, 0.5, 6.74], [5.54, 1.63, 5.02], [6.07, 5.22, 9.87], [2.61, 8.72, 7.8], [2.44, 9.28, 10.46], [4.79, 10.26, 1.32], [10.91, 8.88, 7.09], [4.36, 1.55, 0.29], [4.24, 6.13, 3.67]], "Si": [[10.55, 4.64, 2.45], [8.67, 8.92, 9.93], [4.87, 4.67, 3.79], [5.42, 7.12, 7.39], [6.14, 8.88, 3.82], [7.3, 4.85, 10.93], [5.44, 4.43, 8.56], [5.21, 0.19, 0.06], [4.43, 8.74, 1.86], [9.43, 1.86, 1.9], [1.11, 0.66, 5.26], [8.02, 3.75, 3.81], [9.81, 9.85, 1.34], [1.79, 9.88, 0.78], [10.01, 9.94, 6.34], [8.1, 0.17, 7.98], [8.04, 7.63, 5.89], [5.96, 0.17, 5.63], [2.95, 2.87, 8.34]]}}, "density": {"method": "The volume that VASP's r²SCAN+rVV10 gave after the learned potential's quench.", "known_error": "It was 4% from the measured density (root mean square) in 45 oxide glasses and dense films.", "g_per_cm3": 3.19}, "thermal_conductivity": {"method": "Calculated by the harmonic theory of Allen and Feldman, in r²SCAN+rVV10 without spin, by our plane-wave PAW DFT code. That relaxed the cell's atoms again at its volume, to 0.003 eV/Å, and found its force constants by perturbation theory, at 500 eV and Γ. They were interpolated to 4×4×4 wavevectors, with the long-ranged forces of the Born charges. A mode's diffusivity sums its couplings to the others by the heat flux, and we gave that sum's delta function a Gaussian's standard deviation of 1.4 meV, which is four spacings of the lower half of the modes. The modes have Bose–Einstein statistics, and the structure is frozen at every temperature. Anharmonicity, the long free paths of sound waves, any electrons' heat and a film's interfaces are left out.", "known_error": "It usually reads low, and it failed its check on films. For about 55 bulk oxide glasses at room temperature, it gave a median 0.8 of the measured value, and 0.65 to 1.1 for eight in ten. About a quarter of those were measured as diffusivities, which we multiplied by our own heat capacities. For 19 oxide and nitride films the median was 0.8 too, but that range was 0.5 to 1.6, and it predicted the changes between one laboratory's films no better than assuming none. In–Zn and In–Ga–Zn oxides read 0.45 to 0.75, and no oxide of Hf or Zr could be checked. Other temperatures are nearly unchecked, and the cold values can be much lower still, as Si₃N₄'s was at 100 K.", "cautions": ["Some of these results are doubtful; see the notes after them."], "at_300_k_w_per_m_k": 0.846, "along_x_y_and_z_at_300_k_w_per_m_k": [0.853, 0.842, 0.842], "by_temperature_w_per_m_k": {"100 K": 0.405, "150 K": 0.573, "200 K": 0.693, "250 K": 0.78, "300 K": 0.846, "400 K": 0.934, "500 K": 0.989, "600 K": 1.02}, "notes_on_the_results": {"cautions": ["In this cell, some interpolated modes away from Γ are imaginary, and are left out."]}}, "dielectric_response": {"method": "Perturbation theory in r²SCAN+rVV10 by our DFT code, on a shifted 2×2×2 mesh, with the ions' part from the harmonic modes at Γ. One soft mode can dominate that part in a cell.", "known_error": "These weren't themselves checked against measurements. In 356 oxide cells both constants were a median 2% above those of a method in VASP, whose static constant erred by about 25% against measured oxides. That one was 1.6 to 1.8 times too high for five of nine films with much La or Zr, and only 0.4 to 0.6 of the four highest measured constants, those of Nb₂O₅, SrTa₂O₆, LaLuO₃ and a bismuth borate.", "electronic_dielectric_constant": 2.78, "static_dielectric_constant": 8.04, "mean_born_charges_e": {"Al": 2.66, "La": 3.81, "N": -2.18, "O": -1.81, "Si": 3.19}}, "run_times": ["r²SCAN+rVV10 relaxation, perturbation theory with a field and Allen–Feldman sums in our DFT code (99 atoms): 460 s on 16 vCPUs (AMD EPYC)."]}